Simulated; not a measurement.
{"formula": "RbFeS2", "space_group": "C2/c", "property": "magnetic ground state among collinear orders", "method": {"name": "r²SCAN+rVV10", "program": "dft", "known_error": "On insulators without a U in our tests, it told rightly whether a magnet has a net moment or is an antiferromagnet in 124 of 135, missed measured ordered moments by 0.4 μB on average, and gave an order to 9 of 22 that really have none. Its competing phases and elements may have used one too. Put on one zero, their energies agreed within 0.13 meV per atom in nine of ten, but about one magnetic run in fifty ended in another state."}, "notes": ["The moments are spins alone, and a site's is that within a sphere whose radius is about 0.4 of its atom's shortest bond.", "Without a U, the gap in r²SCAN+rVV10 of a compound with moments on an open d shell can be several times too narrow."], "caution": "Some of these results are doubtful; see the notes after them.", "values": {"magnetic_order": "antiferromagnetic", "kind_of_order_is_decided_in_this_method": true, "net_moment_μB_per_formula_unit": 0.0, "site_moments_μB": {"Fe": [3.24, -3.24]}, "list_of_orders": [{"order": "the ground state's order (spins opposed in all of the Fe–Fe pairs at 2.72 Å, all at 6.60 Å and all at 6.76 Å)", "energy_meV_per_magnetic_atom": -592}, {"order": "spins opposed in all of the Fe–Fe pairs at 2.72 Å, all at 6.60 Å and none at 6.76 Å", "energy_meV_per_magnetic_atom": -591}, {"order": "spins opposed in all of the Fe–Fe pairs at 2.72 Å, none at 6.60 Å and half at 6.76 Å", "energy_meV_per_magnetic_atom": -585}, {"order": "spins opposed in half of the Fe–Fe pairs at 2.72 Å, half at 6.60 Å and none at 6.76 Å", "energy_meV_per_magnetic_atom": -220}, {"order": "parallel spins", "energy_meV_per_magnetic_atom": 0}]}, "structure": {"cell": {"a": 7.14, "b": 11.604, "c": 5.44, "beta": 112.36}, "sites": [["Rb", "4e", 0, 0.1442, 0.25], ["Fe", "4e", 0, 0.5026, 0.25], ["S", "8f", 0.191, 0.3935, 0.0997]], "relaxed_in": "r²SCAN+rVV10", "starting_structure": "a calculated one from the Materials Project"}, "measured": ["The measured magnetic order is antiferromagnetic, at low temperature (quoted by Seidov et al., Physical Review B, 2016).", "The measured ordered moment of its Fe atoms is 1.83 μB (quoted by Seidov et al., Physical Review B, 2016).", "A real order can be non-collinear, or repeat over a longer distance than any of the few arrangements that are calculated.", "An ordered moment that is measured by neutrons includes the orbital part, and in an antiferromagnet is lowered by zero-point fluctuations of the spins, while a calculated one is the spin within a sphere."], "ground_state": {"method": "r²SCAN+rVV10", "program": "dft", "energy_above_hull_meV_per_atom": 0}, "notes_on_the_results": {"notes": ["By their coarse meshes of k-points, the list's energies can be several meV off.", "Spins are opposed in all of the Fe–Fe pairs at 2.72 Å. The spins form alternating (001) layers, 2.5 Å apart.", "This is the lowest state found from 19 collinear starts. The list's distances and energies, per Fe, are from rougher runs with fewer k-points, on one structure close to the final one. With the two compared states relaxed and with the full k-points, this state lies 573 meV per Fe below parallel spins. The list leaves out further states, from +127 up. In the list, the state at 0 is a metal.", "Parallel spins stay a metal, where this order has a gap. They may have missed a filling of the orbitals that would give them one too, so the difference between the two may not be a coupling of the spins."]}}